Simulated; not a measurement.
{"formula": "Co2TiTe3", "space_group": "P2_1/m", "property": "magnetic ground state among collinear orders", "method": {"name": "r²SCAN+rVV10", "program": "dft", "known_error": "On metals of V to Ni other than oxides and halides in our tests, it told rightly whether a magnet has a net moment or is an antiferromagnet in 82 of 96, made strong magnets' net moments 14% too large on average, and gave moments to 13 of 22 that have no magnetic order. Its competing phases and elements may have used any of our builds. Put on one zero, their energies agreed within 0.13 meV per atom in nine of ten, but about one magnetic run in fifty ended in another state."}, "notes": ["The moments are spins alone, and a site's is that within a sphere whose radius is about 0.4 of its atom's shortest bond.", "A label such as Co1 counts that element's sites, in the structure's order.", "The values with spin–orbit coupling rest on a further run, with no atom moved and the spins started along c. All the others leave it out.", "Plain r²SCAN's moments in the antiferromagnetic metals that we tested were about right where the measured ones are large, but 1 to 2 μB too high where those are about 2 μB or less. Plain r²SCAN also gives moments, small or large, to many metals that have no magnetic order.", "r²SCAN puts the magnetic metals Cr, Fe and Co too low in energy beside many of their compounds, so this crystal's energy above the hull may be too high."], "caution": "Some of these results are doubtful; see the notes after them.", "values": {"magnetic_order": "antiferromagnetic", "kind_of_order_is_decided_in_this_method": false, "net_moment_μB_per_formula_unit": 0.0, "site_moments_μB": {"Co1": [1.19, -1.19], "Co2": [1.79, -1.79], "Ti": [0.2, -0.2]}, "with_spin_orbit": {"sizes_of_spin_moments_μB": {"Co": {"from": 1.18, "to": 1.79}, "Ti": 0.21}}, "without_it_on_the_same_k_points": {"sizes_of_spin_moments_μB": {"Co": {"from": 1.17, "to": 1.79}, "Ti": 0.21}}, "list_of_orders": [{"order": "spins opposed in none of the Co1–Co1 pairs at 2.57 Å, none of the Co2–Co2 pairs at 2.65 Å, none of the Co1–Co2 pairs at 4.02 Å, none at 6.14 Å and all at 6.18 Å", "energy_meV_per_magnetic_atom": -8.0}, {"order": "parallel spins", "energy_meV_per_magnetic_atom": 0}, {"order": "spins opposed in none of the Co1–Co1 pairs at 2.57 Å, all of the Co2–Co2 pairs at 2.65 Å, half of the Co1–Co2 pairs at 4.02 Å, half at 6.14 Å and half at 6.18 Å", "energy_meV_per_magnetic_atom": 4.2}, {"order": "the ground state's order (spins opposed in none of the Co1–Co1 pairs at 2.57 Å, all of the Co2–Co2 pairs at 2.65 Å, none of the Co1–Co2 pairs at 4.02 Å, all at 6.14 Å and none at 6.18 Å)", "energy_meV_per_magnetic_atom": 5.1}, {"order": "spins opposed in all of the Co1–Co1 pairs at 2.57 Å, all of the Co2–Co2 pairs at 2.65 Å, all of the Co1–Co2 pairs at 4.02 Å, none at 6.14 Å and none at 6.18 Å", "energy_meV_per_magnetic_atom": 78}]}, "structure": {"cell": {"a": 7.448, "b": 3.844, "c": 10.146, "beta": 106.86}, "sites": [["Co", "2e", 0.0347, 0.25, 0.4265], ["Co", "2e", 0.603, 0.25, 0.0851], ["Ti", "2e", 0.1839, 0.25, 0.6945], ["Te", "2e", 0.5599, 0.25, 0.8247], ["Te", "2e", 0.7365, 0.25, 0.5003], ["Te", "2e", 0.961, 0.25, 0.1669]], "relaxed_in": "r²SCAN+rVV10", "starting_structure": "a calculated one from the Alexandria database"}, "ground_state": {"method": "r²SCAN+rVV10", "program": "dft", "energy_above_hull_meV_per_atom": 71}, "notes_on_the_results": {"notes": ["By their coarse meshes of k-points, the list's energies can be several meV off.", "The magnetic order is undecided, since the lowest states are too close to rank with confidence. One of them has a net moment of 1.1 μB per formula unit, and the values are for another. Spins are parallel out to 2.58 Å, and opposed in all of the Co2–Co2 pairs at 2.74 Å and in none of the Co1–Co1 pairs at 3.84 Å.", "This is the lowest state found from 32 collinear starts. The list's distances and energies, per Co, are from rougher runs with fewer k-points, on the structure relaxed from parallel spins. With the two compared states relaxed and with the full k-points, this state lies 8.8 meV per Co below parallel spins. The order that is lowest in the list ends 0.6 meV per Co above this one. The list leaves out further states, from +8.0 up.", "This order ends lower than in the list, after a relaxation that strains the crystal by up to 1.5% and shifts atoms by up to 0.13 Å."]}}